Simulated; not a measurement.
{"formula": "CaMg2AgAu4", "space_group": "R-3m", "property": "Bader charges", "method": {"name": "r²SCAN, with Bader's analysis of the density", "program": "our DFT code", "known_error": "In our tests on over 100 crystals, our DFT code's and VASP's mean charges of an element differed by 0.01 e in the median, and by about 0.3 e at most, in perchlorates, where our DFT code's match a calculation with all the electrons."}, "notes": ["Sites are numbered by element in the order of the structure's list, and are given only where an element's atoms differ by 0.05 e or more.", "A Bader charge is not an oxidation state: in a salt it's usually smaller, and in an alloy it also counts how the atoms share the space.", "Our own script averages the atoms' charges, and gives any maximum of the density on a bond between two like atoms of a non-metal or metalloid to those atoms.", "Electrons between the atoms, as in an electride, count as an atom's unless the density has a maximum there.", "The values leave out spin–orbit coupling."], "values": {"mean_charges_e": {"Ca": 1.44, "Mg": 1.6, "Ag": 0.05, "Au": -1.17}, "charges_of_unlike_sites_e": {"Au1": -1.06, "Au2": -1.29}, "mean_basin_volumes_Å3": {"Ca": 13.3, "Mg": 6.3, "Ag": 17.1, "Au": 28.7}}, "structure": {"cell": {"a": 4.626, "c": 25.558}, "sites": [["Ca", "3a", 0, 0, 0], ["Mg", "6c", 0, 0, 0.2384], ["Ag", "3b", 0, 0, 0.5], ["Au", "6c", 0, 0, 0.1226], ["Au", "6c", 0, 0, 0.3921]], "relaxed_in": "r²SCAN", "starting_structure": "a calculated one from the Alexandria database"}, "ground_state": {"method": "r²SCAN", "program": "our DFT code", "energy_above_hull_meV_per_atom": 91, "magnetic_order": "none"}, "run_times": {"this_property": ["Our DFT code, r²SCAN single point with Bader charges (8 atoms, 578 k-points): 23 s on 4 vCPUs (AMD EPYC)."]}}